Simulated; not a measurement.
{"formula": "Na2In2GeS6", "space_group": "Cc", "property": "the gap in a hybrid whose share of exact exchange follows the crystal's screening", "method": {"name": "a dielectric-dependent hybrid, starting from the crystal as relaxed in r²SCAN+rVV10", "program": "dft", "run_in": "DD-r²SCANH with spin–orbit coupling", "in_general": "DD-r²SCANH is r²SCAN with a share 1/ε∞ of exact exchange at every range. Elements beyond Ni bring spin–orbit coupling, except beside some lanthanides. Zero-point motion, narrowing wide gaps by up to 1 eV, is omitted. Allowing for both, over 39 solids (Riemelmoser et al., 2026, Nat. Commun. 17, 8323) its mean error was 0.1 eV for gaps under 4.5 eV and 0.4 above. HSE06 rivals it only below 2 eV. The DFT code gives the permittivity and the levels, and our own scripts find the band edges among them.", "caveats": ["This hybrid has no fitted number, but its authors chose r²SCAN as its base by agreement with measured band gaps, and this crystal may have been among those compared."]}, "values": {"band_gap_by_DD-r²SCANH_in_eV": 4.18, "excess_of_the_least_direct_gap_over_the_band_gap_by_DD-r²SCANH_in_eV": 0, "electronic_permittivity_by_r²SCAN": 4.4}, "structure": {"cell": {"a": 12.164, "b": 7.771, "c": 12.294, "beta": 109.05}, "sites": [["Na", "4a", 0, 0.0754, 0], ["Na", "4a", 0.2203, 0.3023, 0.6684], ["In", "4a", 0.0396, 0.4184, 0.3131], ["In", "4a", 0.3543, 0.0649, 0.0073], ["Ge", "4a", 0.2927, 0.2241, 0.2538], ["S", "4a", 0.02, 0.2758, 0.4832], ["S", "4a", 0.2156, 0.0022, 0.8099], ["S", "4a", 0.2173, 0.2526, 0.0655], ["S", "4a", 0.251, 0.4558, 0.3399], ["S", "4a", 0.4169, 0.1965, 0.626], ["S", "4a", 0.4843, 0.2294, 0.3021]], "relaxed_in": "r²SCAN+rVV10", "starting_structure": "a measured one from the Crystallography Open Database"}, "notes_on_the_results": {"notes": ["The DFT code calculated the crystal as relaxed in r²SCAN+rVV10, with no atom moved, in the dielectric-dependent hybrid DD-r²SCANH, which here is r²SCAN with 22.7% exact exchange at every range.", "That share is the inverse of the electronic permittivity, which by perturbation theory in r²SCAN is 4.40, the mean of the principal values 4.04, 4.42 and 4.76.", "Band gap in DD-r²SCANH, with spin–orbit coupling: 4.18 eV, direct, at Γ. Without the coupling the band gap is 4.19 eV. The change that the coupling makes was found on a coarser k-mesh."]}, "run_times": {"this_calculation": ["r²SCAN DFPT permittivity and Born charges with their ground state (22 atoms, 30 k-points, further k-points of its own for the field's response): 2.6 min on 4 vCPUs (AMD EPYC).", "r²SCAN-based global hybrid single point with band energies (22 atoms, 24 k-points, bands at 2 k-points): 4.5 min on 32 vCPUs (AMD EPYC).", "r²SCAN-based global hybrid single point with band energies (22 atoms, 9 k-points, bands at 5 k-points): 99 s on 16 vCPUs (AMD EPYC).", "r²SCAN+SOC single point with band energies (22 atoms, 15 k-points, with a search for the band edges over many further k-points): 26 s on 16 vCPUs (AMD EPYC).", "r²SCAN-based global hybrid+SOC single point with band energies (22 atoms, 9 k-points, bands at 1 k-point): 8.0 min on 32 vCPUs (AMD EPYC).", "Together these used 7.4 vCPU-hours."]}}